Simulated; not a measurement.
{"formula": "Fe2MnSb", "space_group": "Fm-3m", "property": "band gap", "method": {"name": "HSE06, without phonons or spin–orbit coupling", "program": "dft", "known_error": "In our tests HSE06 closed several narrow gaps, of up to 0.3 eV, and an optical one of 0.75 eV. A zero can also be false where the real crystal has a lower symmetry."}, "notes": ["The run keeps the crystal's symmetry, so it could miss a gap that needs orbitals or charges to order.", "The remaining notes are on the crystal's structure and ground state.", "r²SCAN puts the magnetic metals Cr, Fe and Co too low in energy beside many of their compounds, so one that has been made can seem unstable, most of all where that element is among its competing phases.", "A non-collinear magnetic order, of which none was calculated, may be lower.", "r²SCAN can give a metal moments that are too large, or that the real one lacks, and can choose the wrong order."], "caution": "The crystal's structure or ground state is in some doubt; see the notes after the results.", "values": {"band_gap_eV": 0.0}, "structure": {"cell": {"a": 6.064}, "sites": [["Fe", "8c", 0.25, 0.25, 0.25], ["Mn", "4a", 0, 0, 0], ["Sb", "4b", 0.5, 0.5, 0.5]], "relaxed_in": "r²SCAN", "starting_structure": "a calculated one from the Alexandria database"}, "ground_state": {"method": "r²SCAN", "program": "dft", "energy_above_hull_meV_per_atom": 282, "band_gap_eV": 0.0, "band_gap_with_spin_orbit_eV": 0.0, "magnetic_order": "antiferromagnetic"}, "notes_on_the_results": {"notes": ["The remaining notes are on the crystal's structure and ground state.", "In its magnetic order, a distortion strains the crystal by up to 1.3% and shifts atoms by up to 0.07 Å, which is averaged out in the structure that is given."]}, "run_times": {"this_property": ["HSE06 single point with band energies (8 atoms, 245 k-points, bands at 10 k-points, spin-polarised): 86 s on 16 vCPUs (AMD EPYC).", "HSE06 single point (8 atoms, 245 k-points, spin-polarised): 31 s on 16 vCPUs (AMD EPYC).", "Together these used 31 vCPU-minutes."]}}